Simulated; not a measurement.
{"formula": "In4GaSn2", "space_group": "R-3m", "property": "Mössbauer parameters", "of": {"nucleus": "119Sn"}, "method": {"name": "r²SCAN", "program": "dft", "known_error": "In our tests its isomer shifts missed 27 measured ones by 0.12 mm/s on average, and its splittings were typically a quarter off, and too large for tin(II)."}, "notes": ["The parameters are for atoms at rest. Velocities are for the γ ray of 23.87 keV. The splitting has the sign of eQVzz, for the excited level's tabulated quadrupole moment Q of −132 mb (Stone, IAEA, INDC(NDS)-0833, 2021).", "The isomer shift is against CaSnO₃ or SnO₂, from the density at the nucleus by a straight line that is fitted to the measured shifts of 27 sites. How well it ranks similar crystals hasn't been tested.", "Spin–orbit coupling is left out, which can move the gradients at and beside In and Sn. In our tests it moved some heavy elements' by next to nothing, and Bi's in Bi₂Se₃ by over half.", "The remaining notes are on the crystal's structure and ground state.", "r²SCAN puts grey tin, the reference for Sn, about 0.1 eV per atom too far below white tin, the metal (against the real difference in Mehl et al., arXiv:2010.07168). So a metal's formation energy can be about 0.1 eV too high for each Sn atom, as our fit to measured intermetallics also finds, with a wide scatter. That changes its energy above the hull only where elemental Sn is a competing phase."], "caution": "The crystal's structure or ground state is in some doubt; see the notes after the results.", "structure": {"cell": {"a": 4.55, "c": 31.953}, "sites": [["In", "6c", 0, 0, 0.1394], ["In", "6c", 0, 0, 0.374], ["Ga", "3a", 0, 0, 0], ["Sn", "6c", 0, 0, 0.2403]], "relaxed_in": "r²SCAN", "starting_structure": "a calculated one from the Alexandria database"}, "values": {"sites": {"Sn": {"isomer_shift_mm_per_s": 2.47, "quadrupole_splitting_mm_per_s": -0.55, "Vzz_1e21_V_per_m2": 6.61, "asymmetry": 0, "Vzz_axis": "along c (towards a neighbouring In)"}}}, "ground_state": {"method": "r²SCAN", "program": "dft", "energy_above_hull_meV_per_atom": 75, "magnetic_order": "none"}, "notes_on_the_results": {"notes": ["By Löwdin's projections, Sn's valence shell holds 1.43 s and 2.50 p electrons, of which the p orbital along the axis of Vzz holds 0.77 electrons, and the two across it 0.87 each on average. These counts move charge from anions to cations, so they compare only between sites with like neighbours, and to about 0.03 electron. In our tests an imbalance of under 0.2 electron followed the gradient poorly. In a few test crystals an s electron was worth about +3.6 mm/s of shift, and a p electron −0.4.", "The remaining notes are on the crystal's structure and ground state.", "The crystal's relaxation moved far from the starting structure."]}, "run_times": {"this_property": ["r²SCAN single point with electric field gradients (7 atoms, 2,700 k-points): 16 s on 16 vCPUs (AMD EPYC).", "r²SCAN single point with electric field gradients (7 atoms, 1,058 k-points): 30 s on 4 vCPUs (AMD EPYC).", "r²SCAN single point (7 atoms, 578 k-points): 24 s on 4 vCPUs (AMD EPYC).", "Together these used 7.9 vCPU-minutes."]}}